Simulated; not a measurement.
{"formula": "Y3MnGa12", "space_group": "P4/mmm", "property": "orbital make-up of the electronic states", "method": {"name": "r²SCAN, with Löwdin's projections of the states", "program": "our DFT code", "known_error": "In our tests on 61 crystals, our DFT code and VASP agreed within 0.05 eV on a centre and 1 point on a share nine times in ten, but another choice of orbitals often changes a share by 10 to 60% of itself, and typically moves a centre by 0.1 eV, or by 0.3 for an early metal's d and 0.7 for a metal's p."}, "notes": ["Our DFT code projects the states on free atoms' orbitals, made orthogonal by Löwdin's method, and our own script averages over energy, so counts and shares are approximate.", "A shell's centre is the mean energy of the middle 80% of its filled states, over all its element's atoms, and its marks are the means around their 10% and 90% points. Its count includes its share of the bonds, so a formally empty shell has one too.", "Energies are from the Fermi level, and states are counted down to −12 eV, or −17 for Y 4d, Ga 4s and Ga 4p. A shell may have gaps between its marks, so its centre is a mean and needn't be a level. Weight in a distant band can pull a mark far out, and the centre too.", "Densities of states are of both spins, and are converged to about 5%, except beside narrow peaks and in dips. Those at the Fermi level are averaged over about 0.1 eV, so beside a steep edge they take in its tail.", "The rest of the states lies in shells that aren't named, such as most elements' outer s, or in no orbital, as between the atoms. Most metals' empty p shells aren't projected on, so their neighbours' counts and shares take in part of that weight.", "The d shell of Y is wide enough to take in part of the neighbours' states, so its weight in the filled states and at the Fermi level can be too high.", "The remaining notes are on the crystal's structure and ground state.", "r²SCAN can give a metal moments that are too large, or that the real one lacks, and can choose the wrong order."], "structure": {"cell": {"a": 4.191, "c": 16.671}, "sites": [["Y", "1a", 0, 0, 0], ["Y", "2g", 0, 0, 0.2606], ["Mn", "1b", 0, 0, 0.5], ["Ga", "1c", 0.5, 0.5, 0], ["Ga", "1d", 0.5, 0.5, 0.5], ["Ga", "2h", 0.5, 0.5, 0.2489], ["Ga", "4i", 0, 0.5, 0.1297], ["Ga", "4i", 0, 0.5, 0.3914]], "relaxed_in": "r²SCAN", "starting_structure": "a calculated one from the Alexandria database"}, "values": {"filled_shells": {"Y 4d": {"electrons_per_atom": 2.4, "centre_eV": -2.71, "lower_mark_eV": -6.8, "upper_mark_eV": -0.5}, "Mn 3d": {"electrons_per_atom": 5.6, "centre_eV": -3.17, "lower_mark_eV": -4.8, "upper_mark_eV": -1.2}, "Ga 4s": {"electrons_per_atom": 1.1, "centre_eV": -6.13, "lower_mark_eV": -9.6, "upper_mark_eV": -1.9}, "Ga 4p": {"electrons_per_atom": 2.0, "centre_eV": -3.56, "lower_mark_eV": -8.4, "upper_mark_eV": -0.8}}, "states_at_the_fermi_level_per_eV_per_atom": 0.37, "mean_states_per_eV_per_atom_in_ranges_from_the_fermi_level": {"−1.5 to 0 eV": 0.4, "−0.3 to 0 eV": 0.38, "0 to 0.3 eV": 0.35, "0 to 1.5 eV": 0.4}, "shares_at_the_fermi_level_percent": {"Ga 4p": 47, "Y 4d": 21, "Ga 4s": 20, "Mn 3d": 8, "the rest": 4}, "states_at_the_fermi_level_per_eV_per_atom_of_its_element": {"Y 4d": 0.42, "Mn 3d": 0.47, "Ga 4s": 0.096, "Ga 4p": 0.23}}, "ground_state": {"method": "r²SCAN", "program": "our DFT code", "energy_above_hull_meV_per_atom": 73, "magnetic_order": "ferromagnetic"}, "notes_on_the_results": {"notes": ["Within 1.5 eV of the Fermi level the density of states, per eV and atom and averaged over about 0.1 eV, is highest (0.54) at +1.35 eV. Within 1.5 eV of the Fermi level it is lowest (0.30) at +0.45 eV."]}, "run_times": {"this_property": ["Our DFT code, r²SCAN single point with density of states (16 atoms, 243 k-points, 1,024-point k-mesh for the density of states, spin-polarised): 77 s on 16 vCPUs (Intel Xeon)."]}}